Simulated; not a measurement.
{"formula": "LaScRu", "space_group": "P4/nmm", "property": "plasma frequency and Fermi velocity", "method": {"name": "r²SCAN", "program": "The DFT code and BoltzTraP2 26.3.1", "known_error": "In our tests on 28 metals, its plasma frequencies missed the measured ones by 13% in the median and were mostly too high, most of all in the magnets Fe and FeSn, at 1.7 and 2.6 times the measured."}, "notes": ["BoltzTraP2 interpolated the bands from 356 irreducible k-points. The sums over the Fermi surface are at 300 K, without spin–orbit coupling. The plasma frequency is Drude's, unscreened. All electrons are taken to have one mean free path λ, which isn't calculated. Correlations that make electrons heavier are left out."], "structure": {"origin_choice": 2, "cell": {"a": 4.679, "c": 6.42}, "sites": [["La", "2c", 0.25, 0.25, 0.3858], ["Sc", "2a", 0.75, 0.25, 0], ["Ru", "2c", 0.25, 0.25, 0.7638]], "relaxed_in": "r²SCAN", "starting_structure": "a calculated one from the Alexandria database"}, "values": {"plasma_frequency_eV": 2.79, "rms_fermi_velocity_1e5_m_per_s": 3.2, "resistivity_times_mean_free_path_1e-16_ohm_m2": 21.4, "lowest_plasma_frequency_eV": 2.51, "highest_plasma_frequency_eV": 2.92, "resistivity_times_mean_free_path_along_best_axis_1e-16_ohm_m2": 19.5, "resistivity_times_mean_free_path_along_worst_axis_1e-16_ohm_m2": 26.7}, "ground_state": {"method": "r²SCAN", "program": "dft", "energy_above_hull_meV_per_atom": 48, "magnetic_order": "none"}, "notes_on_the_results": {"notes": ["The plasma frequency is 2.92 eV in the ab plane and 2.51 along c, with a root mean square of 2.79. On their own k-mesh, these sums have 0.68 states per eV and atom at the Fermi level.", "The resistivity times λ is 19.5 × 10⁻¹⁶ Ω m² in the ab plane and 26.7 along c, with a harmonic mean of 21.4."]}, "run_times": {"this_property": ["r²SCAN single point with band energies, 2 runs (6 atoms, 288 k-points): 15 s (bands at 60 k-points) and 16 s (bands at 144 k-points) on 4 vCPUs (AMD EPYC).", "r²SCAN single point with band energies, 3 runs (6 atoms, 288 k-points): from 9 s (bands at 320 k-points) to 10 s (bands at 356 k-points) on 16 vCPUs (AMD EPYC), summing to 29 s.", "BoltzTraP2, band interpolation and Boltzmann transport, 3 runs (6 atoms, 6 bands): from 3 s (60 irreducible k-points) to 5 s (356 irreducible k-points) on 4 vCPUs (Intel Xeon), summing to 12 s.", "Together these used 11 vCPU-minutes."]}}